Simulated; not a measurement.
{"formula": "Ta4Co5As5", "space_group": "I-4", "property": "point defect", "of": {"defect": "Si on As's site", "site": ["As", "8g", 0.0946, 0.2124, 0.7512]}, "method": {"name": "r²SCAN supercell at one k-point, searched from several starting structures in PBEsol, corrected for its size, and set against HSE06's band edges", "program": "VASP 6.6.1, with our DFT code for the band edges and the permittivity, and pydefect 0.10.1 for the correction", "known_error": "Twenty-four acceptors' levels were 0.26 eV from measured ones on average, and mostly too deep; formation energies were 0.5 eV off for Schottky and Frenkel pairs, nearly all in halides, and a like calculation of neutral oxygen vacancies was 0.8 eV off."}, "notes": ["This method has missed carriers that trap themselves on low-spin Co in its oxides, so it may miss one on Co here, and a level near a band edge may in truth be deeper.", "The remaining notes are on the crystal's structure and ground state.", "The gap in r²SCAN is typically 20 to 30% too narrow, by our tests."], "caution": "Some of these results are doubtful; see the notes after them.", "values": {"host_band_gap_eV": 1.89, "stable_charges": [1, 0, -1], "further_charges_may_be_stable": true, "transition_levels": [{"charges": "+1/0", "above_valence_band_eV": null, "below_conduction_band_eV": null}, {"charges": "0/-1", "above_valence_band_eV": 0.91, "below_conduction_band_eV": 0.97}], "formation_energy_with_fermi_level_at_valence_band_top_eV": {"+1": null, "0": 0.9, "-1": 1.81}, "formation_energy_with_fermi_level_in_mid_gap_eV": 0.87, "growth_for_these_energies": {"favours_the_defect": "most", "chemical_potentials_from_elements_at_0_K_eV": {"Si": -0.97, "As": -0.37}, "in_equilibrium_with": ["solid CoAs₂ from the Materials Project", "solid TaCoSi from the Materials Project", "solid Ta₆Co₁₆Si₇ from the Materials Project"]}, "unpaired_electrons": {"+1": 2, "0": 1, "-1": 0}, "capture_of_a_carrier": {"charge_before": 0, "captures": "electron", "zero_phonon_line_eV": 0.97, "relaxation_energy_eV": 0.28, "mean_phonon_energy_meV": 30, "huang_rhys_factor": 9.4, "classical_barrier_to_nonradiative_capture_eV": 0.42, "emission_peak_if_radiative_eV": 0.69, "emission_width_at_300_K_eV": 0.3}}, "structure": {"cell": {"a": 8.854, "c": 5.656}, "sites": [["Ta", "8g", 0.0979, 0.2003, 0.2517], ["Co", "2a", 0, 0, 0], ["Co", "8g", 0.1061, 0.7095, 0.4876], ["As", "2c", 0, 0.5, 0.25], ["As", "8g", 0.0946, 0.2124, 0.7512]], "relaxed_in": "r²SCAN", "starting_structure": "a calculated one from the Open Quantum Materials Database"}, "ground_state": {"method": "r²SCAN", "program": "our DFT code", "energy_above_hull_meV_per_atom": 0, "magnetic_order": "none"}, "notes_on_the_results": {"notes": ["Charges from +1 to −1 were calculated, in a supercell of 56 atoms whose images lie 10.5 Å apart. There, at one mean-value k-point, away from Γ, VASP relaxed ten defect structures with PBEsol, and then, with r²SCAN, the best at each charge that the defect held. A relaxation stops, often at its first step in the second functional, once it is predicted to gain under 4 meV more in the first or 8 meV in the second, and that gain is counted. One that runs out of steps may have up to 50 meV left. The size correction (after Kumagai and Oba) uses a static permittivity of 25. Of two sites it is on the one that is lowest at a charge of −1, by 0.36 eV in PBEsol. Its other charges were started only there, and on another site its levels may differ.", "Aligned by the mean electrostatic potential, HSE06's valence-band top lies 0.51 eV below r²SCAN's, and its conduction-band bottom 0.03 eV above r²SCAN's, whose gap is 1.34 eV with the supercell's settings. These values leave out spin–orbit coupling, which narrows the ground state's gap by 0.02 eV. Unless it is said below, a deep level stays put while those edges move, so its depth changes by that edge's shift.", "It isn't clear whether one of its orbitals shifts with a band edge from r²SCAN to HSE06, which leaves its donor level (between 1.26 and 1.78 eV below the conduction-band bottom) unsettled.", "At a charge of −1, it has 4 Co at 2.38 to 2.49 Å and 5 Ta at 2.78 to 2.86 Å, where As had 4 Co at 2.39 to 2.49 Å and 5 Ta at 2.80 to 2.90 Å. At a charge of 0, with one unpaired electron and 60% of the atoms' spin on one Co, it has 4 Co at 2.34 to 2.45 Å and 5 Ta at 2.77 to 2.82 Å, where As had 4 Co at 2.39 to 2.49 Å and 5 Ta at 2.80 to 2.90 Å. At a charge of +1, with two unpaired electrons and 71% of the atoms' spin on three Co, it has 4 Co at 2.39 to 2.46 Å and 5 Ta at 2.78 to 2.82 Å, where As had 4 Co at 2.39 to 2.49 Å and 5 Ta at 2.80 to 2.90 Å.", "At a charge of 0 the defect can capture an electron from the conduction-band bottom, which frees 0.97 eV. The atoms then move, by 1.8 amu^½ Å in mass-weighted distance, and give 0.28 eV to phonons, so the emission peaks at 0.69 eV. Of that relaxation, 0.03 eV is the correction for the cell's size, mostly for the ions' polarisation beyond it. The motion and its forces are only those within the cell. By the forces that set off that motion, the phonons' mean energy is 30 meV, and so the Huang–Rhys factor is 9.4. That makes the band 0.22 eV wide at half its height in the cold, and 0.30 eV at 300 K. The two states' parabolas cross 0.42 eV up, which is the classical barrier to capture without light. Any error in HSE06's gap passes into these energies. Stiff modes rule the phonons' mean energy, so the Huang–Rhys factor is a lower bound. In our tests in GaN, this method's emission peaks were 0.15 to 0.9 eV too low.", "These numbers aren't settled, and are only for information. With the Fermi level at the valence-band top, the formation energy came out at 0.28 eV at a charge of +1. Counted from the valence-band top, the runs put the level (+1/0) at 0.62 eV.", "With the Fermi level less than 0.07 eV below the conduction-band bottom its energy is below zero, so it would form until it had pushed the Fermi level back.", "Each charge's spin was chosen at a k-point that splits degenerate levels, and in PBEsol unless another came close there, so a higher one may be the true one. Only the nearest neighbours are listed, so longer bonds may be left out. HSE06 may make the gap of a non-magnetic compound of Co far too wide, as it does pyrite's by over 1 eV, so levels may lie nearer one edge or both than is given. The edges' error also passes into the formation energies of charged states, and of those with a shallow or localised carrier."]}, "run_times": {"this_property": ["Our DFT code, r²SCAN single point (14 atoms, 45 k-points): 15 s on 4 vCPUs (AMD EPYC).", "Our DFT code, HSE06 single point with band energies (14 atoms, 81 k-points, bands at 7 k-points): 3.9 min on 16 vCPUs (AMD EPYC).", "Our DFT code, r²SCAN single point with band energies (14 atoms, 5×5×5 k-mesh, bands at 4 k-points): 26 s on 4 vCPUs (AMD EPYC).", "Our DFT code, r²SCAN DFPT Γ-point phonons, permittivity and Born charges with their ground state (14 atoms, 96 k-points, further k-points of its own for the field's response): 77 s on 16 vCPUs (AMD EPYC).", "pydefect, finite-size charge corrections, 13 runs: 3 to 4 s each on 4 vCPUs (AMD EPYC), summing to 41 s.", "Its runs, timed or not, include those on the perfect crystal, and any on an element, but not those behind its hull of competing phases."]}}